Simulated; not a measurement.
{"formula": "MgSO4", "space_group": "Pnma", "property": "orbital make-up of the electronic states", "method": {"name": "r²SCAN, with Löwdin's projections of the states", "program": "our DFT code", "known_error": "In our tests on 61 crystals, our DFT code and VASP agreed within 0.05 eV on a centre and 1 point on a share nine times in ten, but another choice of orbitals often changes a share by 10 to 60% of itself, and typically moves a centre by 0.1 eV, or by 0.3 for an early metal's d and 0.7 for a metal's p."}, "notes": ["Our DFT code projects the states on free atoms' orbitals, made orthogonal by Löwdin's method, and our own script averages over energy, so counts and shares are approximate.", "A shell's centre is the mean energy of the middle 80% of its filled states, over all its element's atoms, and its marks are the means around their 10% and 90% points. Its count includes its share of the bonds, so a formally empty shell has one too.", "What a shell has below the lowest energy that is counted, as in the 2s bands of N, O and F, is left out, so its count can be short.", "Energies are from the valence-band top, and states are counted down to −12 eV. A shell may have gaps between its marks, so its centre is a mean and needn't be a level. Weight in a distant band can pull a mark far out, and the centre too.", "The shares of the highest filled and the lowest empty state are means over any states that are degenerate with them. Those within 0.3 eV can differ, since a flatter band nearby can outweigh that state.", "The remaining notes are on the crystal's structure and ground state.", "The gap in r²SCAN is typically 20 to 30% too narrow, by our tests."], "caution": "Some of these results are doubtful; see the notes after them.", "values": {"filled_shells": {"S 3p": {"electrons_per_atom": 1.2, "centre_eV": -6.24, "lower_mark_eV": -7.0, "upper_mark_eV": -3.7}, "O 2p": {"electrons_per_atom": 5.0, "centre_eV": -2.94, "lower_mark_eV": -7.0, "upper_mark_eV": -0.5}}, "shares_within_0.3_eV_of_the_valence_band_top_percent": {"O 2p": 99, "the rest": 1}, "shares_within_0.3_eV_of_the_conduction_band_bottom_percent": {"O 2p": 5, "S 3p": 1, "the rest": 94}, "shares_of_the_highest_filled_state_percent": {"O 2p": 99, "the rest": 1}, "shares_of_the_lowest_empty_state_percent": {"O 2p": 3, "S 3p": 1, "the rest": 96}}, "structure": {"cell": {"a": 8.611, "b": 6.66, "c": 4.756}, "sites": [["Mg", "4a", 0, 0, 0], ["S", "4c", 0.1788, 0.25, 0.476], ["O", "4c", 0.1244, 0.25, 0.7728], ["O", "4c", 0.3529, 0.25, 0.4613], ["O", "8d", 0.1249, 0.0674, 0.3367]], "relaxed_in": "r²SCAN", "starting_structure": "a measured one from the Crystallography Open Database"}, "ground_state": {"method": "r²SCAN", "program": "our DFT code", "energy_above_hull_meV_per_atom": 5, "magnetic_order": "none"}, "notes_on_the_results": {"notes": ["The rest of the states lies in shells that aren't named, such as most elements' outer s, or in no orbital, as between the atoms. At the conduction-band bottom it is so large that the named shells are a poor description. Most metals' empty p shells aren't projected on, so their neighbours' counts and shares take in part of that weight.", "The remaining notes are on the crystal's structure and ground state.", "The crystal lies 5 meV per atom above another structure of this formula, a measured one (COD 2300128) in space group Cmcm."]}, "run_times": {"this_property": ["Our DFT code, r²SCAN single point with density of states (24 atoms, 72 k-points, 756-point k-mesh for the density of states): 22 s on 16 vCPUs (AMD EPYC)."]}}